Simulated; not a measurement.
{"formula": "ScMgPtZn", "space_group": "F-43m", "property": "optical response and colour of a metal", "method": {"name": "r²SCAN", "program": "dft", "known_error": "In our tests on 21 metals, its reflectance near 633 nm missed the measured one by 4 percentage points in the median, but by 19 to 28 in copper, TiN and AuAl₂, and in an earlier test by 38 in VN."}, "notes": ["The spectrum is that of independent particles, without local fields or spin–orbit coupling. The free electrons' damping isn't calculated, but taken as 0.1 eV. The transitions between bands are smeared by 0.1 eV, and their lifetimes, which would smooth peaks and dips, are left out.", "A reflectance is a flat surface's at normal incidence, and the colour is that of its mirror reflection in daylight. They and ε are means over polarisations. The film is free-standing and has that mean ε, and the sunlight is AM1.5G. The sphere is far smaller than the wavelength, and a value for a range is a mean over photon energy. The dip is the lowest clear local minimum from 390 to 750 nm, and its place is only rough.", "The lowest plasmon is taken as the first energy at which ε₁ rises through zero with an ε₂ under 2, or under 5 if that zero is sharp. The strongest peak of energy loss can lie far higher. Over 8 eV ε₁ often grazes zero, so the plasmon can be many eV wide, and another zero could have counted. Its energy hasn't been tested against measurement."], "values": {"unscreened_plasma_energy_of_free_electrons_eV": 5.88, "lowest_plasmon_eV": 13.04, "interband_onset_eV": null, "reflectance_percent": {"450 nm": 36, "550 nm": 37, "633 nm": 64, "650 nm": 68}, "permittivity_at_633_nm": {"ε1": -6.2, "ε2": 5.6}, "dip_in_reflectance": {"wavelength_nm": 420, "reflectance_percent": 34}, "interband_ε2": {"0.5 eV": 44, "0.75 eV": 54, "1 eV": 40, "1.25 eV": 17, "1.5 eV": 10, "2 eV": 5.1, "3 eV": 8.5, "5 eV": 7.7}, "plasmonic_quality_−ε1/ε2_at_633_nm": 1.1, "colour_CIELAB": {"L*": 71, "a*": 14, "b*": 8, "C*": 16}, "sunlight_absorbed_by_an_opaque_piece_percent": 35, "daylight_through_a_10_nm_film_percent": 51, "absorption_of_a_small_sphere_in_water_um2_per_um3": {"400 to 700 nm": 27, "700 to 1350 nm": 4.0}, "mean_interband_ε2_from_800_to_2500_nm": 33}, "structure": {"cell": {"a": 6.473}, "sites": [["Sc", "4a", 0, 0, 0], ["Mg", "4b", 0.5, 0.5, 0.5], ["Pt", "4c", 0.25, 0.25, 0.25], ["Zn", "4d", 0.75, 0.75, 0.75]], "relaxed_in": "r²SCAN", "starting_structure": "a calculated one from the Open Quantum Materials Database"}, "ground_state": {"method": "r²SCAN", "program": "dft", "energy_above_hull_meV_per_atom": 32, "magnetic_order": "none"}, "notes_on_the_results": {"notes": ["The mean ε₁ first rises through zero at 2.28 eV, but with an ε₂ of 7.2 that is too damped to count as a plasmon. The lowest zero that is sharp, or has little loss, is the plasmon at 13.04 eV.", "Up to 8 eV, the mean ε₂ of the transitions between bands has local peaks of 13 at 3.6 eV and 13 at 5.6 eV. It is already over 1 at 0.3 eV, the lowest energy that is looked at, so no onset is given. A clear window, in which it stays under 1 just above the plasmon, is looked for only where the plasmon lies under 5 eV.", "Between 0.5 and 5 eV, a small sphere of it in water absorbs with its most prominent peak at 2.08 eV, where its cross-section for each volume is 40 μm² per μm³ and ε is −3.4 + 5.5i. By 5 eV that cross-section has risen further, to 52. The sphere's plasmon needs ε₁ near −3.5 and a small ε₂."]}, "run_times": {"this_property": ["r²SCAN single point with independent-particle optics (4 atoms, 1,024 k-points, 58 bands, k·p interpolation between the k-points): 24 s on 4 vCPUs (AMD EPYC)."]}}